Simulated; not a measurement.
{"guest": "S", "face": "Ir(100)", "about": "S on the face and between the atoms under it. That bears on whether it gathers at the face of a growing film of Ir, or is buried in it. The real clean face rebuilds into a denser layer, for which this cell has no room.", "coverage": "1 S atom in the cell, or 1.7 on each nm²", "method": "Plane-wave PAW DFT in VASP 6.6.1, with its usual datasets at 450 eV. rev-vdW-DF2 made the structures, from the proposals of the learned potential PET-MAD. RPBE, BEEF-vdW and r²SCAN+rVV10 are single points on those, with all lengths scaled to each one's own lattice. The face is an ideal one, in a small cell with no other defect, and energies are electronic unless they say otherwise. The slab is Ir48, 9.6 Å thick with its lowest 16 atoms held, in a cell of 0.60 nm² by 23.2 Å. Its k-mesh is 3×3 for structures and 5×5 for energies, which are extrapolated from a Gaussian smearing of 0.2 eV, and have a dipole correction. The slab's runs have no spin, and each state was tested for a magnet from one start in rev-vdW-DF2. Against rev-vdW-DF2's, lengths are +0.7% in RPBE, +0.6% in BEEF-vdW, -0.4% in r²SCAN+rVV10. A depth is measured from the surface that a ball of radius 4 Å traces as it rolls over the film's nuclei. An atom is on the face where that is negative, shallow down to 2.15 Å, and deep from there to 4.3 Å.", "search": "PET-MAD relaxed 38 starts of the atom, on the face and under it, and found 3 minima that leave the other atoms on their sites. DFT relaxed the lowest few of each zone, and also started in up to three shallow holes where PET-MAD has no minimum. A zone's state is the lowest that ended there. Any structure in which whole planes of the film had slid was set aside, even if lower, since these values are for the unfaulted film.", "known_errors": ["Our check against measurements, mostly quoted ones, had only lone atoms in pure metals, with no halogen and only two on a lattice site. It added the interstitials' zero-point energies. For the deepest H's energy against the enthalpy of solution in the bulk, in 14 cases (H), rev-vdW-DF2 was off by a mean 0.11 eV (24% of their mean size), and by 21% in the changes between them, which met our mark. The first figure is 42% in RPBE, 52% in BEEF-vdW and 23% in r²SCAN+rVV10. For the face's state against the deepest, beside the enthalpy of segregation, in 15 cases (C, S, Si and H), rev-vdW-DF2 was off by a mean 0.29 eV (23% of their mean size), and by 56% in the changes between them, which missed our mark. The first figure is 25% in RPBE, 25% in BEEF-vdW and 30% in r²SCAN+rVV10. Those on a lattice site were off by 0.70 eV (50%) and 0.75 eV (79%), against measurements that we had marked beforehand as weak.", "In random samples, the differences between a case's states and tops moved by a mean 0.01 eV (1% of their mean size) and at most 0.10 eV, in 174 cases, with two more k-points each way in rev-vdW-DF2. Lone atoms' formation energies then moved by a mean 0.01 eV (1% of their mean size) and at most 0.14 eV, in 171 cases. The Bader charges' grid wasn't tested.", "Our DFT code, a second code with its own datasets, differed on the energies between states and tops by a mean 0.02 eV (1% of their mean size) and at most 0.14 eV, in 122 cases, and in r²SCAN+rVV10 by a mean 0.02 eV (1% of their mean size) and at most 0.15 eV, in 122 cases. It didn't repeat the formation energies.", "On lattice sites, a larger slab moved those differences in rev-vdW-DF2 by a mean 0.11 eV (13% of their mean size) and at most 0.53 eV, in 18 cases, and the formation energies by a mean 0.09 eV (5% of their mean size) and at most 0.59 eV, in 20 cases.", "Between the atoms, a larger slab moved those differences in rev-vdW-DF2 by a mean 0.08 eV (4% of their mean size) and at most 0.37 eV, in 9 cases, and the formation energies by a mean 0.05 eV (4% of their mean size) and at most 0.20 eV, in 9 cases.", "With three times the starts, on the same potential, 1 of 119 states and 1 of 15 tops were new or over 0.05 eV lower."], "states": {"on the face": {"formation_energy_eV": {"from": "H2S less H2, in the gas", "rev-vdW-DF2": -2.88, "RPBE": -2.29, "BEEF-vdW": -2.57, "r²SCAN+rVV10": -3.01, "range": "0.72 eV, 27% of their mean size", "signs": "agree"}, "in_rev-vdW-DF2": {"depth_Å": -1.9, "height_over_the_clean_face's_outermost_atoms_Å": 1.47, "nearest_neighbours_Å": {"Ir": [2.42, 2.42, 2.42, 2.42]}, "bader_charge_e": -0.25, "largest_move_of_a_film_atom_Å": 0.04, "strain_energy_of_the_film_without_its_guests_on_the_structures_mesh_eV": 0.07, "wavenumbers_cm-1": "199 200 307", "it_and_its_neighbours_Å": "S 0.00 0.00 1.47; Ir 0.00 1.95 0.04; Ir -1.95 0.00 0.04; Ir 0.00 -1.95 0.04; Ir 1.95 0.00 0.04"}}, "shallow": "No minimum was found that leaves the other atoms on their sites. DFT's starts there ended 3 on the face.", "deep": "No minimum was found that leaves the other atoms on their sites. DFT's starts there ended 2 with one of the film's atoms moved by over 1.5 Å. The lowest structure at that depth, with one of the film's atoms moved by over 1.5 Å, lies +5.85 eV from the state on the face, in rev-vdW-DF2 on the structures' mesh."}, "run_times": ["rev-vdW-DF2 single points on a crystal at several volumes in VASP (1 atoms): 359 s on 16 vCPUs (AMD EPYC).", "RPBE single points on a crystal at several volumes in VASP (1 atoms): 35 s on 16 vCPUs (AMD EPYC).", "BEEF-vdW single points on a crystal at several volumes in VASP (1 atoms): 226 s on 16 vCPUs (Intel Xeon).", "r²SCAN+rVV10 single points on a crystal at several volumes in VASP (1 atoms): 80 s on 16 vCPUs (AMD EPYC).", "a search with the learned potential PET-MAD, 3 runs (48 to 49 atoms): 22 to 121 s each on 16 vCPUs (AMD EPYC, Intel Xeon).", "rev-vdW-DF2 relaxation of a slab in VASP, with the learned potential PET-MAD choosing the steps, 8 runs (48 to 49 atoms): 417 to 3,253 s each on 16 vCPUs (AMD EPYC, Intel Xeon).", "rev-vdW-DF2 single point on a slab in VASP, with Bader's charges by critic2, 2 runs (48 to 49 atoms): 439 to 541 s each on 16 vCPUs (AMD EPYC).", "RPBE, BEEF-vdW and r²SCAN+rVV10 single points on a slab in VASP, 2 runs (48 to 49 atoms): 2,249 to 3,609 s each on 16 vCPUs (AMD EPYC).", "rev-vdW-DF2 test for spin in VASP (48 atoms): 1,022 s on 16 vCPUs (AMD EPYC).", "rev-vdW-DF2 test for spin, force constants of a guest, and single point without it in VASP (49 atoms): 1,589 s on 16 vCPUs (AMD EPYC).", "rev-vdW-DF2 relaxation of a molecule, and its single points in four functionals, in VASP, 2 runs (2 to 3 atoms): 132 to 206 s each on 16 vCPUs (AMD EPYC)."]}